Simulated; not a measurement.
{"formula": "La3YO6", "space_group": "R-3", "property": "core-level shift in X-ray photoemission", "of": {"line": "Y 3d", "reference": "yttrium, in space group 194"}, "method": {"name": "r²SCAN without spin–orbit coupling, with a core electron taken out of one atom in a supercell of 40 atoms, and the valence electrons relaxed (ΔSCF). Our own script subtracts the reference crystal's result", "program": "VASP 6.6.1, with our DFT code and pydefect 0.10.1 for a charged supercell's images", "known_error": "In our tests on 16 lines of oxides with a gap, 11 shifts were 0.4 to 1.5 eV above the measured ones, by 1.1 on average, and the others, which were Ti's and those of the narrow-gap Bi₂O₂Se, were up to 0.8 below them."}, "notes": ["The hole leaves the supercell charged. The screening part includes a correction of +0.59 eV for its periodic images, with the electrons' permittivity of 3.9 to 4.0 that our DFT code gives in r²SCAN.", "Counted from the valence band's top, as the known error's measurements of such crystals are too, a shift tells as much of that top as of the atom's charge. Counted from the Fermi level, as most spectra are, the line would lie higher by up to that top's real distance from the conduction band. The top is r²SCAN's, whose error differs between kinds of state, so a small shift between two crystals with unlike tops may be the functional's.", "The sites of Y are numbered as the structure lists them, and a value without a site is the mean over its atoms.", "A positive shift is a higher binding energy than the reference's. The initial-state part is from the level's depth in the ground state, and the screening part is positive where the hole is screened less well than in the reference. Satellites, vibrations and surfaces are left out.", "The level's depth is from the crystal's own cell, and the screening part from two runs of the supercell with the same settings, with the hole and without. There the hole's atom is a species of its own, and the others may have softer PAW files.", "The reference was calculated at its measured structure.", "The remaining notes are on the crystal's structure and ground state.", "The gap in r²SCAN is typically 20 to 30% too narrow, by our tests."], "caution": "The crystal's structure or ground state is in some doubt; see the notes after the results.", "structure": {"cell": {"a": 10.145, "c": 11.787}, "sites": [["La", "18f", 0.0384, 0.2661, 0.2089], ["Y", "3a", 0, 0, 0], ["Y", "3b", 0, 0, 0.5], ["O", "18f", 0.0274, 0.1845, 0.8776], ["O", "18f", 0.0303, 0.2121, 0.4056]], "relaxed_in": "r²SCAN", "starting_structure": "a calculated one from the Alexandria database"}, "values": {"binding_energy_from_the_valence_band_top_eV": 154.4, "binding_energy_shift_eV": -1.4, "initial_state_part_eV": -3.75, "screening_part_eV": 2.36, "binding_energy_from_the_valence_band_top_by_site_eV": {"Y1": 154.21, "Y2": 154.6}, "binding_energy_shift_by_site_eV": {"Y1": -1.59, "Y2": -1.2}, "initial_state_part_by_site_eV": {"Y1": -3.95, "Y2": -3.56}, "screening_part_by_site_eV": {"Y1": 2.36, "Y2": 2.36}, "counted_from": "the valence band's top", "reference_counted_from": "the Fermi level"}, "ground_state": {"method": "r²SCAN", "program": "our DFT code", "energy_above_hull_meV_per_atom": 4, "magnetic_order": "none"}, "notes_on_the_results": {"notes": ["The remaining notes are on the crystal's structure and ground state.", "Learned potentials relaxed some other structures of this formula and put them higher, and DFT didn't calculate them, so one may still be lower."]}, "run_times": {"this_property": ["Our DFT code, r²SCAN DFPT permittivity and Born charges with their ground state (20 atoms, 32 k-points, further k-points of its own for the field's response): 14 s on 16 vCPUs (AMD EPYC).", "pydefect, image-charge correction: 2 s on 4 vCPUs (Intel Xeon).", "Its runs, timed or not, include those on its reference."]}}